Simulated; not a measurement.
{"formula": "Sr3CoRuO6", "space_group": "C2/c", "property": "lattice thermal conductivity", "of": {"temperature_K": 300}, "method": {"name": "the phonons' Boltzmann equation with three-phonon, four-phonon and isotope scattering but none by spins, and wave-like tunnelling between branches, on forces from r²SCAN+U", "program": "The DFT code, phono3py 4.13 and FourPhonon 1.3, with our own scripts for the force constants", "known_error": "In our test of r²SCAN near 300 K on 44 crystals that are bonded in three dimensions, it lay typically 13% above single crystals' measured values and 50% above polycrystals', and one in ten was off by a factor of 2. None of those was a metal or a magnet, or held hydrogen."}, "notes": ["The crystal is taken as perfectly ordered, and any mixing of its elements on one kind of site, as in a solid solution, would usually lower the conductivity, and greatly if their masses differ widely.", "The conductivity is a mean over directions, for the perfect lattice as it is at 0 K, whether or not that survives to this temperature.", "The force constants were fitted to the forces in 36 randomly displaced supercells, with Born charges found by perturbation theory with PBEsol+U, on the crystal as relaxed in that, with a U of 3.32 eV on Co and 3.5 eV on Ru.", "The strongest bonds set the cubic forces' share, which says little of a loosely held atom.", "The carriers' medians are weighted by the heat that each mode carries, and that of the free path needn't be the product of the other two. These medians follow whichever modes still carry the heat, so more scattering can raise them.", "Branches are counted from the lowest at each wavevector.", "The phonons' mesh has 250 wavevectors, and a listed mode's share of the heat is that of all its equivalent wavevectors together. The modes nearest Γ also stand for the longer waves that the mesh misses, so their shares, and those of the lowest frequencies, depend on the mesh.", "Tunnelling between branches is in the conductivity, and is left out of the shares of the heat and of the medians.", "The grains' walls are taken to scatter every phonon. The values by axis within one grain have the bulk crystal's tunnelling.", "An element's sites are numbered in the order in which the structure lists them.", "The heat capacity and the diffusivity too are the vibrations' alone.", "Wavevectors q are in the reciprocal axes of the conventional cell.", "The remaining notes are on the crystal's structure and ground state.", "r²SCAN+U can choose the wrong magnetic order, or give one to a crystal that really has none.", "With a U, an order of the d orbitals can distort a crystal far more than it really does."], "caution": "The crystal's structure or ground state is in some doubt; see the notes after the results.", "values": {"conductivity_W_per_m_K": 3.1, "conductivity_by_axis_W_per_m_K": {"a": 3.5, "b": 3.0, "c": 2.9}, "principal_conductivities_W_per_m_K": [2.9, 3.0, 3.6], "isotopically_pure_conductivity_W_per_m_K": 3.2, "conductivity_in_100_nm_grains_W_per_m_K": 2.4, "conductivity_by_axis_within_one_100_nm_grain_W_per_m_K": {"a": 2.7, "b": 2.2, "c": 2.4}, "frequency_below_which_heat_is_carried_in_100_nm_grains_cm-1": {"50%": 69, "90%": 184}, "percent_of_heat_by_the_lowest_three_branches_in_100_nm_grains": 70, "lattice_thermal_diffusivity_mm2_per_s": 1.2, "isochoric_heat_capacity_MJ_per_m3_K": 2.55, "heat_carriers": {"median_free_path_nm": 23, "median_speed_km_per_s": 3.1, "median_lifetime_ps": 5.7, "percent_of_heat_capacity_that_carries_half_the_heat": 0.61}, "frequency_below_which_heat_is_carried_cm-1": {"50%": 58, "90%": 164}, "percent_of_heat_by_frequency_cm-1": {"0 to 25": 8, "25 to 50": 34, "50 to 75": 23, "75 to 100": 15, "100 to 125": 4, "125 to 150": 4, "150 to 175": 4, "175 to 200": 2, "200 to 225": 2, "over 225": 5}, "percent_of_heat_by_branch": {"1": 19, "2": 31, "3": 27, "4": 2, "5": 1, "6": 0, "7 to 66": 19}, "modes_that_carry_the_most_heat": [{"branch": 3, "at": "q = (0, 1/5, 0)", "equivalent_wavevectors": 2, "frequency_cm-1": 40, "speed_km_per_s": 5.7, "lifetime_ps": 31, "percent_of_heat": 6.2}, {"branch": 3, "at": "q = (1/5, 0, 0)", "equivalent_wavevectors": 2, "frequency_cm-1": 43, "speed_km_per_s": 5.8, "lifetime_ps": 19, "percent_of_heat": 4.2}, {"branch": 2, "at": "q = (1/5, 1/5, 0)", "equivalent_wavevectors": 4, "frequency_cm-1": 36, "speed_km_per_s": 3.5, "lifetime_ps": 22, "percent_of_heat": 3.1}, {"branch": 2, "at": "q = (1/5, 0, 0)", "equivalent_wavevectors": 2, "frequency_cm-1": 24, "speed_km_per_s": 3.6, "lifetime_ps": 35, "percent_of_heat": 3.0}, {"branch": 2, "at": "q = (0, 0, 1/5)", "equivalent_wavevectors": 2, "frequency_cm-1": 35, "speed_km_per_s": 3.8, "lifetime_ps": 21, "percent_of_heat": 2.9}, {"branch": 3, "at": "q = (1/5, 1/5, 0)", "equivalent_wavevectors": 4, "frequency_cm-1": 58, "speed_km_per_s": 5.4, "lifetime_ps": 8.6, "percent_of_heat": 2.9}, {"branch": 2, "at": "q = (0, 1/5, 1/5)", "equivalent_wavevectors": 4, "frequency_cm-1": 41, "speed_km_per_s": 3.7, "lifetime_ps": 12, "percent_of_heat": 2.3}, {"branch": 1, "at": "q = (1/5, 0, 0)", "equivalent_wavevectors": 2, "frequency_cm-1": 23, "speed_km_per_s": 3.1, "lifetime_ps": 31, "percent_of_heat": 2.0}], "heat_capacity_weighted_anharmonic_linewidth_percent_of_frequency": 3.0, "cubic_forces_at_classical_thermal_displacements_percent_of_harmonic": 16, "four_phonon_percent_of_heat_carrying_phonons_scattering": 11, "tunnelling_percent_of_conductivity": 15}, "structure": {"cell": {"a": 9.116, "b": 9.638, "c": 6.794, "beta": 92.68}, "sites": [["Sr", "4e", 0, 0.1148, 0.25], ["Sr", "8f", 0.1832, 0.4323, 0.3897], ["Co", "4e", 0, 0.7637, 0.25], ["Ru", "4c", 0.25, 0.25, 0], ["O", "8f", 0.0695, 0.3484, 0.0544], ["O", "8f", 0.1224, 0.0868, 0.9082], ["O", "8f", 0.2145, 0.3141, 0.7142]], "relaxed_in": "r²SCAN+U (U = 2.3 eV on Co)", "starting_structure": "a calculated one from the Materials Project"}, "ground_state": {"method": "r²SCAN+U", "program": "dft", "energy_above_hull_meV_per_atom": 0, "magnetic_order": "antiferromagnetic"}, "notes_on_the_results": {"notes": ["The direction of the lowest principal value lies 16° from c.", "The forces are those of the antiferromagnetic state that was calculated, at 0 K. Its spins or orbitals then have less symmetry than the crystal, so the fit averages the force constants over their domains, and misses the harmonic forces by 0.7%. Heat that the spins carry is left out, and so is their scattering of phonons. That scattering would lower the lattice's part, above all where the spins are disordered. In our test at 300 K, MnF₂, MnO and MnTe, and NiO and Fe₂O₃ with a U, came out at 0.7 to 1.4 times their measured conductivities, but Cr₂O₃ at 3.4 times.", "The conductivity would be 11% higher without four-phonon scattering, and unchanged in the relaxation-time approximation.", "Our own correction for the longest sound waves, which phono3py's mesh samples poorly, gives 14% of the conductivity.", "Tunnelling isn't calculated again for the mean values without four-phonon scattering, with one isotope of each element and in grains, but is held at 0.47 W/(m K).", "By the fitted force constants, the lowest optical mode at Γ is 102 cm⁻¹, with 57% of its kinetic energy on Co and 37% on Sr (20% on Sr1 and 17% on Sr2); and the lowest mode of the waves that double the cell, at q = (1/2, 1/2, 0), is 69 cm⁻¹, with 52% of its kinetic energy on Sr (28% on Sr1 and 24% on Sr2), 21% on Co, 14% on O and 13% on Ru.", "A separate calculation of its harmonic spectrum, by frozen waves, found no imaginary mode at its own wavevectors.", "The remaining notes are on the crystal's structure and ground state.", "The crystal's relaxation began in space group R-3c with 22 atoms in the primitive cell, and didn't keep that symmetry.", "The crystal has moments on Ru, which has no U, and in our tests on such compounds the gap in r²SCAN+U was typically a third of HSE06's.", "The ground state leaves out spin–orbit coupling, which is strong on Ru, and can change or remove the moments, and with them the order and any gap."]}, "run_times": {"this_property": ["Drawing of randomly displaced supercells: 4 s on 4 vCPUs (Intel Xeon).", "r²SCAN+U single point, 38 runs (spin-polarised): from 2.4 min (132 atoms, 4 k-points) to 13 min (220 atoms, 6 k-points) on 16 vCPUs (AMD EPYC), summing to 3.7 h.", "r²SCAN+U single point, 2 runs (220 atoms, 9 k-points, spin-polarised): 12 to 16 min each on 32 vCPUs (AMD EPYC).", "PBEsol+U single point, 3 runs (44 atoms, spin-polarised): from 17 s (16 k-points) to 66 s (64 k-points) on 16 vCPUs (AMD EPYC), summing to 1.7 min.", "PBEsol+U search for the lowest filling of the orbitals (44 atoms, 6 k-points, spin-polarised, light settings): 8.4 min on 4 vCPUs (AMD EPYC).", "PBEsol+U relaxation (44 atoms, 16 k-points, spin-polarised, 7 steps): 42 s on 16 vCPUs (AMD EPYC).", "PBEsol+U single point with band energies, 2 runs (44 atoms, 64 k-points, spin-polarised): 70 s (bands at 45 k-points) and 2.0 min (bands at 84 k-points) on 16 vCPUs (AMD EPYC).", "PBEsol+U DFPT permittivity and Born charges with their ground state (44 atoms, 40 k-points, 48-point k-mesh for the field's response in a reduced basis, spin-polarised): 15 min on 32 vCPUs (AMD EPYC).", "phono3py and FourPhonon, phonon Boltzmann transport with three-phonon scattering and randomly sampled four-phonon processes, after a fit of force constants to given forces (22 atoms, 250 three-phonon q-points): 4.7 min on 16 vCPUs (Intel Xeon).", "Together these used 86 vCPU-hours."]}}